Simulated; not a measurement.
{"material": "amorphous Ti₁O₁.₄₅N₀.₃₆ on monolayer MoSe₂", "family": "amorphous insulators on monolayer channels", "design": {"channel": "MoSe2", "host": "Ti", "guest": null, "share": 0.3, "nitrogen": 0.2}, "what": "one periodic stack of amorphous Ti₁O₁.₄₅N₀.₃₆ and monolayer MoSe₂, with two interfaces", "formula": "Mo12Ti45H8N18O67Se24", "method": "A stack is periodic, with one perfect trigonal prismatic sheet of 12 formula units between the two faces of a film of the insulator. The film was melted and quenched alone by the learned potential PET-MAD, with every mass set to 25 u, and four hydrogens on each face, which extra anions balance (two H₂O in an oxide). Restraints kept it within 21 Å, the anions apart, and each hydrogen on an anion near its face. That potential, with D3's dispersion, laid the sheet on the film and set the stack's height. Then r²SCAN+rVV10 relaxed its atoms for up to about eight steps at Γ, and r²SCAN at one other k-point lined up the sheet and the film's middle by the potentials at their atoms. The insulator's edges are medians over 6 cells of the glass alone, which PET-MAD quenched and r²SCAN relaxed. They are from PBE0 with 1/ε∞ of exact exchange, in one snapshot of PET-MAD's zero-point and 300 K vibrations. The sheet is cut from the 2H crystal, as r²SCAN+rVV10 relaxes that. Its edges are the free sheet's in HSE06, each moved as spin–orbit coupling moves r²SCAN's. The code is our DFT code, but for the crystal, the spin–orbit shifts and the glass's ε∞, which are VASP's.", "check_against_measurements": {"summary": "This method failed its check, against 20 barriers for holes by photoemission on MoS₂ and WS₂ of one or more layers. A change of insulator was 1.31 eV off (root mean square), where 0.5 was allowed and predicting no change gives 1.28. The values were 1.0 eV off, and the worst, one each of TiO₂ and ZnO, 2.5 eV. Three changes of channel on silica were 0.95 eV off, against 0.57. Six conduction edges by internal photoemission were from 0.4 eV too low to 1.4 eV too high. These figures are from before hydrogen was tethered to the anions in the melt. The channel's gap, which the barrier for electrons subtracts, is unchecked, as are the density, the permittivity and the bonds.", "properties": {}}, "caveats": ["The barriers rest on the dipoles of the film's faces, which the potential and the assumed amount of hydrogen set, and the standard errors leave that out. The potential feels no long-range field, and nothing keeps a film unpolarised. So a stack's barriers are for the film's middle, between faces whose own can differ by 2 eV. An insulator that is grown on a sheet may meet it quite differently, and its screening of the sheet's gap isn't included.", "A stack has a gap if r²SCAN gives it over 0.3 eV at its one k-point. The others are averaged in, and the mean is unsound if they are the majority.", "By our own rule, a cell is partly crystallised if its cations' strongest Bragg peak is over half a perfect crystal's. Glassy ones have 0.15 to 0.4 of it, and some lie between.", "The hybrid's gaps of these glasses can miss those of real films by about 2 eV either way. Silica's is 9.9 eV against a measured 8.9 (Afanas'ev and Stesmans, 2000).", "The quick quench leaves defects in some films, such as molecules of water, or silicon with under four anions."], "this_stack": {"electron_barrier_ev": -0.068, "hole_barrier_ev": 1.707, "r2scan_gap_at_one_k_point_ev": 1.358}, "mean_of_all_stacks": {"electron_barrier_ev": -0.059, "hole_barrier_ev": 1.697, "percent_with_a_gap": 100.0}, "partly_crystallised": false, "strongest_bragg_peak_of_the_cations": 0.251, "closest_pair_across_without_hydrogen": {"atoms": "Se–O", "angstrom": 2.91}, "hydrogens_on_no_anion": 0, "oxygens_with_two_or_more_hydrogens": 1, "quench_ps": 14.7, "structure_from_learned_potential": {"lattice_angstrom": [[11.46, 0.0, 0.0], [-5.73, 9.924, 0.0], [0.0, 0.0, 21.58]], "sites_fractional": [["Mo", 0.2072, 0.6701, 0.0535], ["Se", 0.8738, 0.3376, 0.9779], ["Se", 0.8736, 0.3392, 0.1303], ["Mo", 0.3719, 0.0024, 0.0553], ["Se", 0.0398, 0.6705, 0.9765], ["Se", 0.04, 0.6703, 0.1287], ["Mo", 0.206, 0.1711, 0.0536], ["Se", 0.8742, 0.8383, 0.9756], ["Se", 0.872, 0.8382, 0.1283], ["Mo", 0.3732, 0.5039, 0.0526], ["Se", 0.0403, 0.1721, 0.9767], ["Se", 0.0386, 0.1712, 0.1299], ["Mo", 0.5397, 0.8374, 0.0531], ["Se", 0.2057, 0.5034, 0.9763], ["Se", 0.2086, 0.5042, 0.1298], ["Mo", 0.5393, 0.3389, 0.0546], ["Se", 0.2079, 0.0039, 0.9779], ["Se", 0.2042, 0.0037, 0.1307], ["Mo", 0.7066, 0.6706, 0.0519], ["Se", 0.3727, 0.3364, 0.9766], ["Se", 0.3721, 0.3385, 0.1306], ["Mo", 0.8732, 0.0051, 0.0524], ["Se", 0.5394, 0.6711, 0.9757], ["Se", 0.5414, 0.6707, 0.1286], ["Mo", 0.707, 0.1711, 0.0546], ["Se", 0.3723, 0.8379, 0.9769], ["Se", 0.3734, 0.8359, 0.1312], ["Mo", 0.8723, 0.504, 0.0531], ["Se", 0.5374, 0.17, 0.9802], ["Se", 0.5398, 0.1716, 0.1315], ["Mo", 0.0397, 0.8374, 0.0533], ["Se", 0.7047, 0.5018, 0.9759], ["Se", 0.7073, 0.5064, 0.1298], ["Mo", 0.0404, 0.3382, 0.0538], ["Se", 0.7059, 0.0053, 0.9766], ["Se", 0.7075, 0.0036, 0.1294], ["O", 0.2198, 0.0418, 0.4725], ["Ti", 0.9874, 0.6095, 0.5076], ["Ti", 0.646, 0.1662, 0.6171], ["O", 0.9153, 0.8139, 0.3607], ["O", 0.9042, 0.236, 0.4924], ["Ti", 0.2799, 0.7226, 0.5537], ["Ti", 0.7316, 0.1401, 0.3155], ["O", 0.6604, 0.938, 0.4915], ["O", 0.5561, 0.1468, 0.3016], ["Ti", 0.8742, 0.6534, 0.3949], ["Ti", 0.8277, 0.0746, 0.6763], ["Ti", 0.293, 0.1055, 0.8029], ["O", 0.3986, 0.9387, 0.5623], ["O", 0.0759, 0.9788, 0.5669], ["Ti", 0.7485, 0.4813, 0.6052], ["O", 0.022, 0.7278, 0.4448], ["O", 0.1675, 0.1133, 0.8554], ["Ti", 0.4081, 0.1765, 0.436], ["Ti", 0.0421, 0.1123, 0.8032], ["Ti", 0.1237, 0.4447, 0.7839], ["Ti", 0.0392, 0.4828, 0.6189], ["O", 0.9433, 0.4207, 0.8016], ["O", 0.8856, 0.9307, 0.4886], ["O", 0.8311, 0.6966, 0.7645], ["N", 0.1205, 0.5639, 0.263], ["O", 0.5557, 0.9621, 0.8257], ["Ti", 0.0902, 0.712, 0.2825], ["N", 0.5943, 0.3076, 0.4374], ["O", 0.391, 0.7923, 0.7103], ["N", 0.7297, 0.895, 0.7084], ["O", 0.5306, 0.6204, 0.4961], ["N", 0.026, 0.3695, 0.3767], ["O", 0.608, 0.7684, 0.3955], ["O", 0.564, 0.4009, 0.2644], ["N", 0.2483, 0.985, 0.6526], ["Ti", 0.0943, 0.0221, 0.6662], ["O", 0.2644, 0.6094, 0.8095], ["O", 0.9537, 0.593, 0.3324], ["O", 0.0883, 0.2872, 0.8192], ["O", 0.1247, 0.0268, 0.7512], ["O", 0.8174, 0.2477, 0.645], ["O", 0.7037, 0.201, 0.8602], ["O", 0.8829, 0.4519, 0.5694], ["Ti", 0.6639, 0.6706, 0.7371], ["Ti", 0.8458, 0.353, 0.7332], ["N", 0.3829, 0.7693, 0.4722], ["N", 0.2402, 0.3731, 0.301], ["Ti", 0.2743, 0.5597, 0.2918], ["O", 0.1569, 0.7937, 0.5419], ["O", 0.6067, 0.3062, 0.628], ["O", 0.7346, 0.8022, 0.2716], ["Ti", 0.3453, 0.8303, 0.3883], ["O", 0.1202, 0.5622, 0.5225], ["Ti", 0.4018, 0.6178, 0.4368], ["Ti", 0.9606, 0.4238, 0.3122], ["O", 0.6541, 0.9889, 0.2651], ["O", 0.3772, 0.1725, 0.5675], ["Ti", 0.7946, 0.0816, 0.5364], ["Ti", 0.5984, 0.8262, 0.3028], ["O", 0.1288, 0.2147, 0.5213], ["Ti", 0.8895, 0.8301, 0.5768], ["O", 0.8683, 0.9974, 0.827], ["O", 0.4453, 0.6881, 0.2656], ["O", 0.1254, 0.3892, 0.5994], ["Ti", 0.0743, 0.3239, 0.45], ["N", 0.9417, 0.8465, 0.6606], ["Ti", 0.3884, 0.6438, 0.7469], ["O", 0.7072, 0.1597, 0.403], ["O", 0.505, 0.0805, 0.6838], ["N", 0.6691, 0.3092, 0.7583], ["Ti", 0.303, 0.2858, 0.5529], ["O", 0.8991, 0.0663, 0.5971], ["Ti", 0.94, 0.7003, 0.7057], ["Ti", 0.1582, 0.3279, 0.6704], ["O", 0.8902, 0.6721, 0.5643], ["O", 0.4285, 0.727, 0.5902], ["Ti", 0.567, 0.5801, 0.5866], ["O", 0.0316, 0.3954, 0.7014], ["Ti", 0.5889, 0.8163, 0.633], ["O", 0.5684, 0.5177, 0.7805], ["N", 0.3847, 0.2287, 0.3591], ["O", 0.1675, 0.6506, 0.6329], ["Ti", 0.5074, 0.9675, 0.4953], ["O", 0.7519, 0.6612, 0.4566], ["O", 0.4171, 0.0073, 0.4361], ["Ti", 0.9172, 0.8727, 0.2825], ["Ti", 0.5902, 0.1185, 0.7701], ["O", 0.6914, 0.5779, 0.654], ["O", 0.2223, 0.2098, 0.6378], ["O", 0.6312, 0.4823, 0.543], ["O", 0.3846, 0.3213, 0.4718], ["N", 0.6603, 0.1538, 0.5299], ["O", 0.4636, 0.5042, 0.3891], ["Ti", 0.2816, 0.8697, 0.7123], ["Ti", 0.7045, 0.941, 0.7896], ["O", 0.4516, 0.2244, 0.8465], ["N", 0.0345, 0.0627, 0.2763], ["N", 0.3854, 0.2328, 0.7354], ["O", 0.7683, 0.3399, 0.3176], ["O", 0.2252, 0.8316, 0.3303], ["N", 0.2692, 0.4589, 0.725], ["O", 0.2568, 0.4573, 0.4556], ["Ti", 0.4044, 0.1689, 0.6585], ["Ti", 0.2375, 0.971, 0.5567], ["Ti", 0.0707, 0.0628, 0.4742], ["Ti", 0.6943, 0.7903, 0.4676], ["N", 0.7481, 0.1242, 0.7487], ["Ti", 0.5354, 0.3456, 0.7842], ["Ti", 0.3062, 0.3318, 0.3795], ["O", 0.3445, 0.9769, 0.7823], ["O", 0.8655, 0.4783, 0.4513], ["O", 0.0125, 0.1459, 0.7074], ["O", 0.3036, 0.6415, 0.3684], ["Ti", 0.5906, 0.4839, 0.4446], ["N", 0.5717, 0.739, 0.7961], ["O", 0.8847, 0.515, 0.6812], ["O", 0.6892, 0.509, 0.3695], ["N", 0.1063, 0.1907, 0.406], ["O", 0.0039, 0.7928, 0.2445], ["O", 0.3893, 0.4447, 0.5913], ["O", 0.907, 0.2514, 0.2728], ["O", 0.66, 0.0027, 0.6172], ["O", 0.8382, 0.0643, 0.3505], ["N", 0.6958, 0.7776, 0.5785], ["Ti", 0.7489, 0.2843, 0.4592], ["O", 0.4971, 0.896, 0.3524], ["O", 0.5243, 0.6483, 0.6781], ["Ti", 0.0031, 0.1847, 0.3263], ["O", 0.1092, 0.7595, 0.7357], ["Ti", 0.5973, 0.3264, 0.3323], ["H", 0.1288, 0.09, 0.2607], ["H", 0.5903, 0.4946, 0.2691], ["H", 0.4707, 0.0643, 0.3018], ["H", 0.2833, 0.3481, 0.2654], ["H", 0.5534, 0.6945, 0.8388], ["H", 0.7818, 0.2892, 0.852], ["H", 0.6513, 0.2125, 0.8926], ["H", 0.4656, 0.8858, 0.8277]]}, "structure_after_r2scan": {"lattice_angstrom": [[11.46, 0.0, 0.0], [-5.73, 9.924, 0.0], [0.0, 0.0, 21.58]], "sites_fractional": [["Mo", 0.2556, 0.713, 0.0593], ["Se", 0.9192, 0.3801, 0.9814], ["Se", 0.9194, 0.3788, 0.1357], ["Mo", 0.4185, 0.0451, 0.0609], ["Se", 0.0879, 0.7137, 0.9828], ["Se", 0.0898, 0.7127, 0.1359], ["Mo", 0.2537, 0.2134, 0.0587], ["Se", 0.9224, 0.8808, 0.9808], ["Se", 0.9175, 0.8828, 0.1338], ["Mo", 0.4202, 0.5461, 0.0575], ["Se", 0.0886, 0.2149, 0.9808], ["Se", 0.0858, 0.214, 0.1349], ["Mo", 0.5879, 0.8812, 0.0582], ["Se", 0.2535, 0.5472, 0.9809], ["Se", 0.2544, 0.5439, 0.1351], ["Mo", 0.5869, 0.3815, 0.0598], ["Se", 0.2539, 0.0454, 0.983], ["Se", 0.2523, 0.0474, 0.1376], ["Mo", 0.754, 0.7138, 0.0574], ["Se", 0.4207, 0.3791, 0.9813], ["Se", 0.4195, 0.3811, 0.136], ["Mo", 0.9201, 0.0483, 0.057], ["Se", 0.5872, 0.7143, 0.9805], ["Se", 0.5873, 0.713, 0.1341], ["Mo", 0.7535, 0.2131, 0.0588], ["Se", 0.4198, 0.8809, 0.9823], ["Se", 0.4223, 0.8791, 0.1371], ["Mo", 0.9202, 0.5463, 0.0593], ["Se", 0.5833, 0.2125, 0.9851], ["Se", 0.5876, 0.2142, 0.1369], ["Mo", 0.087, 0.8804, 0.0599], ["Se", 0.7537, 0.5457, 0.9816], ["Se", 0.7544, 0.549, 0.1359], ["Mo", 0.0865, 0.3805, 0.058], ["Se", 0.7531, 0.0476, 0.9805], ["Se", 0.7552, 0.0473, 0.1352], ["O", 0.2083, 0.0354, 0.4723], ["Ti", 0.9795, 0.6029, 0.508], ["Ti", 0.6415, 0.1598, 0.6136], ["O", 0.8999, 0.8009, 0.3612], ["O", 0.8902, 0.2161, 0.4864], ["Ti", 0.2847, 0.7369, 0.5442], ["Ti", 0.7084, 0.1077, 0.3221], ["O", 0.6406, 0.9185, 0.4916], ["O", 0.5509, 0.1385, 0.298], ["Ti", 0.8605, 0.6401, 0.3941], ["Ti", 0.8136, 0.0623, 0.6762], ["Ti", 0.2817, 0.0841, 0.7994], ["O", 0.3919, 0.9425, 0.5477], ["O", 0.0632, 0.9703, 0.5649], ["Ti", 0.7407, 0.4771, 0.6032], ["O", 0.0137, 0.7116, 0.4401], ["O", 0.157, 0.0947, 0.852], ["Ti", 0.3881, 0.1605, 0.4328], ["Ti", 0.0328, 0.1004, 0.8016], ["Ti", 0.1091, 0.4333, 0.7833], ["Ti", 0.0483, 0.4954, 0.6195], ["O", 0.9291, 0.4056, 0.7996], ["O", 0.8689, 0.9273, 0.4887], ["O", 0.8157, 0.6921, 0.7656], ["N", 0.0934, 0.5365, 0.2621], ["O", 0.5454, 0.9534, 0.8262], ["Ti", 0.0625, 0.6862, 0.2751], ["N", 0.5755, 0.286, 0.4392], ["O", 0.3913, 0.7859, 0.7076], ["N", 0.7159, 0.8833, 0.7081], ["O", 0.518, 0.6122, 0.4939], ["N", 0.0209, 0.3637, 0.3776], ["O", 0.5907, 0.7563, 0.3924], ["O", 0.5902, 0.3981, 0.263], ["N", 0.239, 0.9725, 0.6495], ["Ti", 0.0811, 0.0165, 0.6636], ["O", 0.2473, 0.6014, 0.8065], ["O", 0.9254, 0.5706, 0.3283], ["O", 0.079, 0.2764, 0.8174], ["O", 0.1127, 0.0153, 0.7473], ["O", 0.8085, 0.2391, 0.6463], ["O", 0.7071, 0.1961, 0.8583], ["O", 0.8867, 0.4561, 0.5746], ["Ti", 0.6468, 0.6562, 0.7379], ["Ti", 0.8344, 0.3508, 0.7291], ["N", 0.3697, 0.7624, 0.4649], ["N", 0.2211, 0.3559, 0.2997], ["Ti", 0.2523, 0.5412, 0.2884], ["O", 0.1434, 0.7881, 0.5402], ["O", 0.6048, 0.3008, 0.6248], ["O", 0.7137, 0.7786, 0.2731], ["Ti", 0.3204, 0.8152, 0.3821], ["O", 0.1168, 0.5646, 0.5253], ["Ti", 0.3863, 0.6082, 0.4334], ["Ti", 0.94, 0.4042, 0.3163], ["O", 0.6458, 0.9701, 0.2673], ["O", 0.3682, 0.1688, 0.5685], ["Ti", 0.7867, 0.0627, 0.5336], ["Ti", 0.5746, 0.7994, 0.302], ["O", 0.1166, 0.2079, 0.5209], ["Ti", 0.8768, 0.8239, 0.5763], ["O", 0.858, 0.987, 0.8256], ["O", 0.4251, 0.666, 0.2625], ["O", 0.1248, 0.3931, 0.5988], ["Ti", 0.0656, 0.3119, 0.4513], ["N", 0.9298, 0.8383, 0.6596], ["Ti", 0.3765, 0.6355, 0.7477], ["O", 0.651, 0.0985, 0.4106], ["O", 0.5023, 0.0737, 0.6793], ["N", 0.6571, 0.2986, 0.7558], ["Ti", 0.2924, 0.2792, 0.5527], ["O", 0.8903, 0.0542, 0.5962], ["Ti", 0.9287, 0.6973, 0.7085], ["Ti", 0.1469, 0.3216, 0.6696], ["O", 0.8766, 0.666, 0.5607], ["O", 0.4169, 0.7256, 0.5871], ["Ti", 0.5576, 0.575, 0.5879], ["O", 0.0253, 0.3965, 0.6999], ["Ti", 0.5699, 0.8082, 0.634], ["O", 0.553, 0.5023, 0.7799], ["N", 0.3781, 0.2246, 0.3551], ["O", 0.1674, 0.6664, 0.6377], ["Ti", 0.5191, 0.9831, 0.4772], ["O", 0.7397, 0.6529, 0.4549], ["O", 0.388, 0.9914, 0.4245], ["Ti", 0.8962, 0.855, 0.2821], ["Ti", 0.5794, 0.1069, 0.7694], ["O", 0.6783, 0.5668, 0.6528], ["O", 0.2063, 0.2019, 0.6355], ["O", 0.6187, 0.4747, 0.5413], ["O", 0.371, 0.3093, 0.4697], ["N", 0.6558, 0.146, 0.5258], ["O", 0.4495, 0.4933, 0.3883], ["Ti", 0.2592, 0.8415, 0.7052], ["Ti", 0.693, 0.9293, 0.7898], ["O", 0.4422, 0.1987, 0.8421], ["N", 0.0132, 0.0477, 0.2768], ["N", 0.3729, 0.2189, 0.7327], ["O", 0.7521, 0.3096, 0.3472], ["O", 0.1973, 0.805, 0.3216], ["N", 0.2603, 0.4501, 0.7243], ["O", 0.2453, 0.4492, 0.4568], ["Ti", 0.3983, 0.1552, 0.6573], ["Ti", 0.2322, 0.9641, 0.5556], ["Ti", 0.0578, 0.0535, 0.4756], ["Ti", 0.6774, 0.7765, 0.4654], ["N", 0.7341, 0.1089, 0.748], ["Ti", 0.521, 0.3298, 0.7829], ["Ti", 0.2945, 0.3232, 0.3765], ["O", 0.3316, 0.9585, 0.774], ["O", 0.8488, 0.464, 0.4559], ["O", 0.9997, 0.1369, 0.7059], ["O", 0.2847, 0.6226, 0.3656], ["Ti", 0.5741, 0.4718, 0.4467], ["N", 0.5572, 0.7252, 0.7965], ["O", 0.8713, 0.5141, 0.6834], ["O", 0.671, 0.4913, 0.3731], ["N", 0.0967, 0.1817, 0.406], ["O", 0.9679, 0.7658, 0.2431], ["O", 0.3796, 0.4382, 0.5899], ["O", 0.8789, 0.2319, 0.2786], ["O", 0.6543, 0.9949, 0.6149], ["O", 0.8265, 0.051, 0.3577], ["N", 0.6816, 0.7684, 0.5794], ["Ti", 0.7332, 0.2708, 0.4491], ["O", 0.4708, 0.8756, 0.3453], ["O", 0.5122, 0.6384, 0.6763], ["Ti", 0.988, 0.1701, 0.3277], ["O", 0.0942, 0.7479, 0.74], ["Ti", 0.5837, 0.3109, 0.3343], ["H", 0.104, 0.0781, 0.2559], ["H", 0.6124, 0.4914, 0.2637], ["H", 0.4664, 0.065, 0.2835], ["H", 0.2618, 0.3292, 0.2636], ["H", 0.5431, 0.6838, 0.8399], ["H", 0.7906, 0.2798, 0.8491], ["H", 0.659, 0.2171, 0.8893], ["H", 0.4541, 0.8801, 0.8303]]}, "definitions": "The barrier for holes is the channel's valence edge less the insulator's, and that for electrons is the insulator's conduction edge less the channel's. By our own rule, the glass's valence edge passes over one filled level for every 20 anions, which in oxides usually puts it 0.2 to 0.7 eV under the highest, and with nitrogen can put it further. Its conduction edge passes over up to as many empty levels that are spread over fewer than ten atoms.", "run_times": ["r²SCAN and HSE06 on the channel in our DFT code, 2 runs (3 to 12 atoms): 10 to 58 s each on 16 vCPUs (AMD EPYC).", "melt, quench and vibrations of the glass with PET-MAD, 6 runs (107 atoms): 2,569 to 3,257 s each on 4 vCPUs (AMD EPYC).", "r²SCAN relaxation of the glass in our DFT code, 6 runs (107 atoms): 249 to 757 s each on 16 vCPUs (AMD EPYC).", "levels of the glass in our DFT code, once with HSE06 and twice with dielectric-dependent PBE0, 6 runs (107 atoms): 299 to 1,063 s each on 16 vCPUs (AMD EPYC, Intel Xeon).", "melt and quench of the film with PET-MAD, 16 runs (138 atoms): 1,024 to 2,272 s each on 4 vCPUs (AMD EPYC, Intel Xeon).", "relaxation of the sheet on the film with PET-MAD and D3, 16 runs (174 atoms): 271 to 830 s each on 4 vCPUs (AMD EPYC, Intel Xeon).", "r²SCAN+rVV10 relaxation of the stack in our DFT code, 16 runs (174 atoms): 95 to 164 s each on 16 vCPUs (AMD EPYC, Intel Xeon)."]}